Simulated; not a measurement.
{"formula": "CoMnS3", "space_group": "P-1", "property": "dielectric response", "method": {"name": "PBEsol+U (U = 3.32 eV on Co and 3.9 eV on Mn) perturbation theory, at 0 K", "program": "dft", "known_error": "In our tests of PBEsol on magnetic insulators, nearly all with a U, the electronic permittivity was typically 17% above the measured one (17 crystals, whose mean errors ran from 5 to 40%), and the static one typically 15% off, mostly too high, and at worst by about 43% (19, many measured at room temperature)."}, "notes": ["HSE06, or a U, can also open a gap in a crystal that is really a metal, and an insulator's response then doesn't apply to it.", "The remaining notes are on the crystal's structure and ground state.", "r²SCAN can give a metal moments that are too large, or that the real one lacks, and can choose the wrong order."], "caution": "The crystal's structure or ground state is in some doubt; see the notes after the results.", "structure": {"cell": {"a": 3.41, "b": 5.847, "c": 8.578, "alpha": 74.91, "beta": 85.49, "gamma": 88.59}, "sites": [["Co", "2i", 0.2466, 0.2375, 0.0097], ["Mn", "2i", 0.2279, 0.3545, 0.6558], ["S", "2i", 0.2267, 0.5391, 0.1378], ["S", "2i", 0.2657, 0.9771, 0.8578], ["S", "2i", 0.2685, 0.7438, 0.5022]], "relaxed_in": "r²SCAN", "starting_structure": "a calculated one from the Alexandria database"}, "values": {"static_permittivity": null, "electronic_permittivity": null, "ionic_permittivity": null, "refractive_index": null, "principal_refractive_indices": null, "birefringence": null, "reflectance_below_the_gap": null, "electronic_polarisability_Å3_per_formula_unit": null, "static_permittivity_tensor": null, "electronic_permittivity_tensor": null, "born_charges_e": null, "infrared_active_frequencies_cm-1": null, "permittivity_that_each_adds": null, "other_optical_frequencies_cm-1": null, "highest_polar_longitudinal_frequency_cm-1": null}, "ground_state": {"method": "r²SCAN", "program": "dft", "energy_above_hull_meV_per_atom": 73, "magnetic_order": "antiferromagnetic"}, "notes_on_the_results": {"notes": ["No permittivity is given. In r²SCAN the gap is under 0.3 eV, so the crystal was relaxed again in PBEsol+U, with a U of 3.32 eV on Co and 3.9 eV on Mn. These results are for that crystal, and the structure that is given is the one from which it began. The new cell is 1.0% smaller. In PBEsol+U the crystal has no gap, so it screens a steady field completely.", "The crystal has no gap in r²SCAN, and a separate run found one of 0.43 eV in HSE06. If this gap lies between the filled and the empty d levels of Co, HSE06 may overstate it, since in pyrite it sets such levels over 1 eV farther apart than GW does (Zhang and Jiang, 2021, Front. Chem. 9, 747972).", "The remaining notes are on the crystal's structure and ground state.", "The crystal's relaxation began in space group P2_1/m with 10 atoms in the primitive cell, and didn't keep that symmetry.", "Against the structure on which the magnetic orders were first compared, the lowest one's relaxation strains the crystal by up to 4.7% and shifts atoms by up to 0.11 Å.", "The ground state's bands, in r²SCAN, touch or overlap only slightly, and that functional can close a real gap."]}, "run_times": {"this_property": ["r²SCAN+U single point, 3 runs (20 atoms, spin-polarised): from 9 s (32 k-points) to 42 s (280 k-points) on 16 vCPUs (AMD EPYC), summing to 61 s.", "r²SCAN+U single point, 2 runs (20 atoms, 18 k-points, spin-polarised, light settings): 11 to 15 s each on 4 vCPUs (AMD EPYC).", "r²SCAN+U search for the lowest filling of the orbitals, 2 runs (20 atoms, 12 k-points, spin-polarised, light settings): 30 s to 1.9 min each on 4 vCPUs.", "r²SCAN+U relaxation (20 atoms, 140 k-points, spin-polarised, 8 steps): 57 s on 16 vCPUs (AMD EPYC).", "PBEsol+U single point, 4 runs (20 atoms, spin-polarised): from 14 s (18 k-points, light settings) to 28 s (32 k-points) on 4 vCPUs, summing to 80 s.", "PBEsol+U single point (20 atoms, 320 k-points, spin-polarised): 56 s on 16 vCPUs (AMD EPYC).", "PBEsol+U search for the lowest filling of the orbitals, 2 runs (20 atoms, 12 k-points, spin-polarised, light settings): 18 to 27 s each on 4 vCPUs (Intel Xeon).", "PBEsol+U relaxation (20 atoms, 140 k-points, spin-polarised, 8 steps): 45 s on 16 vCPUs (AMD EPYC).", "PBEsol+U single point with band energies (20 atoms, 320 k-points, bands at 384 k-points, spin-polarised): 95 s on 16 vCPUs (AMD EPYC).", "Together these used 1.7 vCPU-hours."]}}